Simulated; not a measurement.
{"formula": "Cr3B4", "space_group": "Immm", "property": "vacancy", "of": {"defect": "B vacancy", "site": ["B", "4i", 0, 0, 0.4337], "charge": 0}, "method": {"name": "r²SCAN supercell, relaxed in a fixed cell", "program": "dft", "known_error": "In 25 pure metals the vacancy's energy was 0.3 eV from the measured one on average and up to 1.1 eV off; no alloy or metallic compound was checked, and of magnetic compounds only two oxides, whose O vacancies were 0.3 and 0.9 eV too high."}, "notes": ["Those differ slightly, which adds to the error of any difference between the runs, and can by itself fail a check.", "It is in an antiferromagnetic supercell of 84 atoms that repeats every 9.1 Å.", "In the compound the chemical potential of B is at most its element's, and wherever it is lower, the vacancy costs less by as much.", "An element's sites are numbered in the order in which the structure lists them.", "The remaining notes are on the crystal's structure and ground state.", "r²SCAN puts the magnetic metals Cr, Fe and Co too low in energy beside many of their compounds, so one that has been made can seem unstable, most of all where that element is among its competing phases.", "r²SCAN can give a metal moments that are too large, or that the real one lacks, and can choose the wrong order."], "caution": "The crystal's structure or ground state is in some doubt; see the notes after the results.", "values": {"formation_energy_with_its_atom_put_in_its_element_eV": 1.59, "the_same_with_no_atom_moved_eV": 1.71, "element_as": "α-rhombohedral B (space group R-3m)", "change_of_net_moment_muB": 0.4}, "structure": {"cell": {"a": 2.913, "b": 3.066, "c": 12.849}, "sites": [["Cr", "2a", 0, 0, 0], ["Cr", "4j", 0.5, 0, 0.1853], ["B", "4i", 0, 0, 0.4337], ["B", "4j", 0.5, 0, 0.3592]], "relaxed_in": "r²SCAN", "starting_structure": "a measured one from the Crystallography Open Database"}, "ground_state": {"method": "r²SCAN", "program": "dft", "energy_above_hull_meV_per_atom": 11, "magnetic_order": "antiferromagnetic"}, "notes_on_the_results": {"notes": ["Of the sites that DFT relaxed, the cheapest is B1.", "Relaxing moves the nearest atoms: 3 B by 0.05 Å inwards on average.", "A learned potential (PET-OMat) gave DFT its first guesses, and found no other low minimum by pushing the atoms around this vacancy. Also relaxed: B2, 0.24 eV higher (its largest move is B's 0.07 Å). That comparison is only on the relaxation's coarser k-points.", "The remaining notes are on the crystal's structure and ground state.", "In its magnetic order, a distortion strains the crystal by up to 0.5%, which is averaged out in the structure that is given."]}, "run_times": {"this_property": ["The learned potential PET-OMat, relaxations of a supercell with a vacancy (83 atoms, 2 defect positions): 47 s on 16 vCPUs (AMD EPYC).", "r²SCAN relaxation in a fixed cell, 3 runs (24 k-points, spin-polarised): from 96 s (84 atoms, 4 steps) to 4.4 min (83 atoms, 4 steps) on 16 vCPUs, summing to 8.6 min.", "r²SCAN single point, 4 runs (spin-polarised): from 15 s (14 atoms, 144 k-points) to 12 min (83 atoms, 216 k-points) on 16 vCPUs (AMD EPYC), summing to 16 min.", "r²SCAN single point (83 atoms, 24 k-points, spin-polarised): 7.1 min on 16 vCPUs (AMD EPYC).", "Together these used 8.5 vCPU-hours.", "Its runs, timed or not, include those on the perfect crystal, but not any shared ones behind its element's energy."]}}